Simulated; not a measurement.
{"formula": "La3InTe6", "space_group": "Cmc2_1", "property": "surface energy and band edges", "of": {"face": "(1 1 0)", "termination": "Te, with LaTe at 0.53 Å beneath it as cut"}, "method": {"name": "r²SCAN+rVV10 on a slab, with HSE06 for the band edges that are marked so", "program": "dft", "known_error": "In our tests on ten faces, ionisation energies were on average 0.4 eV off in HSE06 and 0.8 in r²SCAN, and up to 1.1 and 1.7 too low (MgO), and seven faces' affinities 0.3 and 0.4 eV off on average, and up to 0.9 and 1.2; the surface energy is untested."}, "notes": ["The cut breaks 10.6 La–Te (3.27 to 3.41 Å) bonds per nm², for the two new faces together.", "The slab is bare and stoichiometric. A learned potential (PET-OMat) chose its cut and starting positions, from which r²SCAN+rVV10 relaxed it, with its middle held. A reconstruction may have been missed.", "The remaining notes are on the crystal's structure and ground state.", "Without spin–orbit coupling, a narrow gap in r²SCAN+rVV10 of a compound of Sb, Te, Hg or Tl can be too wide as well as too narrow.", "With spin–orbit coupling a gap in r²SCAN+rVV10 is usually too narrow, so it needn't be nearer the real one than the gap without."], "caution": "The crystal's structure or ground state is in some doubt; see the notes after the results.", "values": {"surface_energy_J_per_m2": 0.56, "ionisation_energy_eV": 5.17, "electron_affinity_eV": 3.97, "ionisation_energy_hse06_eV": 5.33, "electron_affinity_hse06_eV": 3.79, "gap_at_face_eV": 1.2, "tensile_surface_stress_averaged_over_directions_N_per_m": 0.3, "outer_atoms_move_out_from_slab_middle_A": {"Te": -0.01}}, "structure": {"cell": {"a": 12.537, "b": 15.445, "c": 7.562}, "sites": [["La", "4a", 0, 0.0958, 0], ["La", "8b", 0.1821, 0.4036, 0.1065], ["In", "4a", 0, 0.2958, 0.6412], ["Te", "4a", 0, 0.2768, 0.2763], ["Te", "4a", 0, 0.4641, 0.7958], ["Te", "8b", 0.1628, 0.0369, 0.3014], ["Te", "8b", 0.1744, 0.2316, 0.8321]], "relaxed_in": "r²SCAN+rVV10", "starting_structure": "a calculated one from the Alexandria database", "slab": {"atoms": 60, "thickness_A": 29.2, "surface_cell": {"a": 7.56, "b": 9.95, "gamma": 90.0}}}, "ground_state": {"method": "r²SCAN+rVV10", "program": "dft", "energy_above_hull_meV_per_atom": 40, "magnetic_order": "none"}, "notes_on_the_results": {"notes": ["The values leave out spin–orbit coupling, which takes the crystal's gap from 1.20 to 1.04 eV, and can move both band edges.", "Another cut of this face gives 0.51 J/m².", "The remaining notes are on the crystal's structure and ground state.", "The ground state's band edges weren't searched for again with spin–orbit coupling, so its gap with that may be too wide."]}, "run_times": {"this_property": ["The learned potential PET-OMat, first guess at the structure, which DFT may not use (20 atoms): 10 s on 4 vCPUs (AMD EPYC).", "The learned potential PET-OMat, screening and relaxations of candidate slabs, 4 runs (at most 128 atoms): from 98 s (1 face) to 10 min (13 faces) on 16 vCPUs, summing to 16 min.", "r²SCAN+rVV10 relaxation in a fixed cell, 2 runs (40 atoms, 6 k-points, cell with vacuum): 2.5 min (5 steps) and 3.1 min (6 steps) on 4 vCPUs (Intel Xeon 6975P-C).", "r²SCAN+rVV10 relaxation in a fixed cell, 6 runs (cell with vacuum): from 29 s (40 atoms, 6 k-points, 5 steps) to 3.3 min (60 atoms, 9 k-points, 5 steps) on 16 vCPUs, summing to 9.0 min.", "r²SCAN+rVV10 single point, 8 runs: from 23 s (20 atoms, 3×3×3 k-mesh) to 3.0 min (40 atoms, 9 k-points, cell with vacuum) on 4 vCPUs (Intel Xeon), summing to 13 min.", "r²SCAN+rVV10 single point, 19 runs: from 12 s (40 atoms, 4 k-points, cell with vacuum) to 9.4 min (120 atoms, 4 k-points, cell with vacuum) on 16 vCPUs, summing to 48 min.", "r²SCAN+rVV10 single point, 3 runs (cell with vacuum): from 7.7 min (120 atoms, 15 k-points) to 25 min (200 atoms, 9 k-points) on 32 vCPUs (Intel Xeon), summing to 45 min.", "r²SCAN+rVV10 single point with band energies, 5 runs: from 24 s (20 atoms, 36 k-points, bands at 1 k-point) to 5.3 min (60 atoms, 9 k-points, bands at 14 k-points, cell with vacuum) on 16 vCPUs, summing to 13 min.", "r²SCAN+rVV10 single point with band energies (20 atoms, 3×3×3 k-mesh, bands at 1 k-point): 79 s on 4 vCPUs (Intel Xeon).", "HSE06 single point with band energies (20 atoms, 16 k-points, bands at 5 k-points): 45 s on 32 vCPUs (AMD EPYC).", "HSE06 single point, 4 runs (40 atoms, cell with vacuum): from 92 s (2 k-points) to 2.8 min (6 k-points) on 16 vCPUs, summing to 8.2 min.", "Together these used 51 vCPU-hours.", "These runs were for 7 cuts of its faces together."]}}